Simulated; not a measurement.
{"formula": "PbHf3O8", "space_group": "P2", "property": "spin–orbit splittings at the band edges", "method": {"name": "r²SCAN with spin–orbit coupling", "program": "dft", "known_error": "In our tests on 11 semiconductors with no atom heavier than tellurium, r²SCAN's split-off energies were typically 5% under the measured ones (in Carrier and Wei, arXiv:cond-mat/0403409), while its gaps are usually too narrow, and its spin splittings have had only one test against measurement (Sakano et al., arXiv:1205.3005)."}, "notes": ["The bands, and so the gap, were made self-consistent with spin–orbit coupling, with no atom moved.", "Coordinates of k are in the reciprocal axes of the conventional cell.", "The remaining notes are on the crystal's structure and ground state.", "The gap in r²SCAN is typically 20 to 30% too narrow, by our tests."], "values": {"r²SCAN_gap_without_the_coupling_eV": 2.89, "r²SCAN_gap_with_the_coupling_eV": 2.91, "valence_top_at": "near k = (0.37, 0, 0.13)", "conduction_bottom_at": "Γ", "valence_spin_splitting_meV": 7, "conduction_spin_splitting_meV": 0, "conduction_spin_splitting_coefficient_α_eV_Å": 0.07}, "structure": {"cell": {"a": 4.947, "b": 5.796, "c": 5.268, "beta": 90.31}, "sites": [["Pb", "1a", 0, 0, 0], ["Hf", "1b", 0, 0.3672, 0.5], ["Hf", "1c", 0.5, 0.4997, 0], ["Hf", "1d", 0.5, 0.8568, 0.5], ["O", "2e", 0.229, 0.2899, 0.8204], ["O", "2e", 0.2303, 0.0771, 0.3386], ["O", "2e", 0.2748, 0.5732, 0.3234], ["O", "2e", 0.2794, 0.7762, 0.8207]], "relaxed_in": "r²SCAN", "starting_structure": "a calculated one from the Alexandria database"}, "ground_state": {"method": "r²SCAN", "program": "dft", "energy_above_hull_meV_per_atom": 35, "magnetic_order": "none"}, "notes_on_the_results": {"notes": ["Without the coupling, neither edge is a threefold level that lies clear of the other bands, so no split-off energy is given.", "Spins at the valence edge: the band's two branches lie 7.0 meV apart. The edge is a valley away from the k-points at which time reversal makes them meet, so it has no linear coefficient.", "Spins at the conduction edge: the band's two branches lie within 1 meV of each other. Near Γ they part by 2αk, with a linear coefficient α of 0.07 eV Å across [0 1 0] and under 0.05 along it. The spins circle round the point at right angles to k, in Rashba's pattern. Their component along any one axis makes up at most 51% of their squared length, with each direction of k weighted by its splitting squared. Rashba's pattern makes up 93% of the spins' squared length, with the same weights."]}, "run_times": {"this_property": ["r²SCAN+SOC single point with band energies (12 atoms, 72 k-points, with a search for the band edges over many further k-points): 90 s on 16 vCPUs (Intel Xeon)."]}}